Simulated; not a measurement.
{"formula": "Rb3AuHCl", "space_group": "P2_1/m", "property": "effective masses", "method": {"name": "r²SCAN+rVV10 without spin–orbit coupling or phonons, as the bare bands' conductivity masses, averaged over each edge's carriers at 300 K", "program": "The DFT code and BoltzTraP2 26.3.1", "known_error": "We have no test on bands as narrow as its holes', whose masses depend strongly on the functional, and whose real carriers often hop as small polarons, while in our tests the electrons' masses of 12 semiconductors were 8% off HSE06's."}, "notes": ["A carrier's mass is the harmonic mean over directions.", "The distance to the next band is the least at one k-point, among the states within 0.1 eV of the edge.", "Spin–orbit coupling on its heavy atoms can change the masses markedly.", "Coordinates of k are in the reciprocal axes of the conventional cell.", "The remaining notes are on the crystal's structure and ground state.", "In our tests on compounds of Rh, Ir, Pd, Pt or Au with oxygen or a halogen, the gap in r²SCAN+rVV10 was typically 30 to 50% narrower than HSE06's, which may itself be too wide."], "structure": {"cell": {"a": 7.912, "b": 4.504, "c": 11.734, "beta": 102.14}, "sites": [["Rb", "2e", 0.0433, 0.25, 0.1706], ["Rb", "2e", 0.2193, 0.25, 0.5185], ["Rb", "2e", 0.5632, 0.25, 0.174], ["Au", "2e", 0.6491, 0.25, 0.6784], ["H", "2e", 0.8724, 0.25, 0.3596], ["Cl", "2e", 0.2372, 0.25, 0.9508]], "relaxed_in": "r²SCAN+rVV10", "starting_structure": "a calculated one from the Alexandria database"}, "values": {"electron_mass_mₑ": 0.65, "electron_masses_by_direction_mₑ": {"at 16° from the normal to the ab plane": 0.47, "along b": 0.6, "at 16° from a": 1.1}, "electron_density_of_states_mass_mₑ": 0.71, "effective_density_of_conduction_states_at_300_K_per_cm3": 1.5e+19, "conduction_bottom_at": "Γ", "distance_to_the_next_conduction_band_eV": 0.3, "hole_mass_mₑ": 6.6, "hole_masses_by_direction_mₑ": {"along b": 2.5, "at 4° from the normal to the bc plane": 39, "at 4° from c": 43}, "hole_density_of_states_mass_mₑ": 13, "effective_density_of_valence_states_at_300_K_per_cm3": 1.2e+21, "valence_top_at": "near k = (0.42, 0.44, −0.11)", "distance_to_the_next_valence_band_eV": 0.0}, "ground_state": {"method": "r²SCAN+rVV10", "program": "dft", "energy_above_hull_meV_per_atom": 59, "magnetic_order": "none"}, "run_times": {"this_property": ["r²SCAN+rVV10 single point with band energies, 5 runs (12 atoms, 24 k-points): from 12 s (bands at 46 k-points) to 24 s (bands at 320 k-points) on 16 vCPUs (Intel Xeon), summing to 94 s.", "r²SCAN+rVV10 single point with band energies (12 atoms, 24 k-points, bands at 1 k-point): 9 s on 4 vCPUs (Intel Xeon).", "BoltzTraP2, band interpolation and Boltzmann transport (12 atoms, 4 bands, 517 irreducible k-points): 5 s on 4 vCPUs (Intel Xeon).", "Together these used 26 vCPU-minutes."]}}